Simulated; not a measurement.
{"formula": "RbCO2N5", "space_group": "Cc", "property": "infrared spectrum", "method": {"name": "r²SCAN, from the harmonic vibrations at Γ and the Born charges", "program": "dft", "known_error": "In our tests of r²SCAN on 200 measured infrared and Raman lines of 41 crystals, half of the frequencies were within 1.6% and nine in ten within 7%, soft ones worst, but no intensity was compared with a measurement."}, "notes": ["By symmetry, the optical modes are 25A′ + 26A″, seen in both Raman and infrared spectra.", "Only a few kinds of bond are examined in naming a mode's motion, so it may also stretch others.", "The lines are at their harmonic, transverse frequencies. Stability away from Γ wasn't calculated. Intensities are areas, averaged over directions and for a mole of the formula as it's written. A relative one has the largest as 100. Brackets give the direction of the field that is absorbed. Only the main shares of the kinetic energy are given.", "The remaining notes are on the crystal's structure and ground state.", "The gap in r²SCAN is typically 20 to 30% too narrow, by our tests."], "values": {"infrared_active_lines": 51, "strongest_line_cm-1": 1551, "its_intensity_km_per_mol": 352, "total_intensity_km_per_mol": 1545, "highest_polar_longitudinal_frequency_cm-1": 1569, "lines": [{"frequency_cm-1": 37, "symmetry": "A″ (∥ b)", "relative_intensity": 0, "raman_active": true, "kinetic_energy": "N 49%, O 40%", "motion": "turns CO₂N₅ groups"}, {"frequency_cm-1": 49, "symmetry": "A′ (⊥ b)", "relative_intensity": 0, "raman_active": true, "kinetic_energy": "Rb 69%, N 16%"}, {"frequency_cm-1": 68, "symmetry": "A′ (⊥ b)", "relative_intensity": 5, "raman_active": true, "kinetic_energy": "N 37%, Rb 35%, O 26%"}, {"frequency_cm-1": 68, "symmetry": "A″ (∥ b)", "relative_intensity": 0, "raman_active": true, "kinetic_energy": "Rb 65%, N 20%"}, {"frequency_cm-1": 76, "symmetry": "A′ (⊥ b)", "relative_intensity": 5, "raman_active": true, "kinetic_energy": "N 48%, Rb 36%"}, {"frequency_cm-1": 77, "symmetry": "A″ (∥ b)", "relative_intensity": 2, "raman_active": true, "kinetic_energy": "Rb 52%, N 41%"}, {"frequency_cm-1": 86, "symmetry": "A″ (∥ b)", "relative_intensity": 2, "raman_active": true, "kinetic_energy": "Rb 65%, N 18%"}, {"frequency_cm-1": 87, "symmetry": "A′ (⊥ b)", "relative_intensity": 0, "raman_active": true, "kinetic_energy": "N 67%, O 24%", "motion": "shifts CO₂N₅ groups"}, {"frequency_cm-1": 94, "symmetry": "A″ (∥ b)", "relative_intensity": 1, "raman_active": true, "kinetic_energy": "N 48%, O 33%", "motion": "shifts CO₂N₅ groups"}, {"frequency_cm-1": 97, "symmetry": "A″ (∥ b)", "relative_intensity": 0, "raman_active": true, "kinetic_energy": "Rb 34%, O 31%, N 29%", "motion": "shifts CO₂N₅ groups"}, {"frequency_cm-1": 106, "symmetry": "A′ (⊥ b)", "relative_intensity": 9, "raman_active": true, "kinetic_energy": "Rb 43%, O 32%, N 21%"}, {"frequency_cm-1": 111, "symmetry": "A′ (⊥ b)", "relative_intensity": 0, "raman_active": true, "kinetic_energy": "O 39%, N 36%, Rb 22%"}, {"frequency_cm-1": 118, "symmetry": "A″ (∥ b)", "relative_intensity": 1, "raman_active": true, "kinetic_energy": "N 58%, O 26%", "motion": "turns CO₂N₅ groups"}, {"frequency_cm-1": 131, "symmetry": "A″ (∥ b)", "relative_intensity": 0, "raman_active": true, "kinetic_energy": "N 64%, O 32%", "motion": "bends CO₂N₅ groups"}, {"frequency_cm-1": 135, "symmetry": "A′ (⊥ b)", "relative_intensity": 0, "raman_active": true, "kinetic_energy": "N 86%", "motion": "bends CO₂N₅ groups"}, {"frequency_cm-1": 147, "symmetry": "A′ (⊥ b)", "relative_intensity": 1, "raman_active": true, "kinetic_energy": "O 76%, N 21%", "motion": "turns CO₂N₅ groups"}, {"frequency_cm-1": 160, "symmetry": "A″ (∥ b)", "relative_intensity": 0, "raman_active": true, "kinetic_energy": "O 59%, N 39%", "motion": "turns CO₂N₅ groups"}, {"frequency_cm-1": 240, "symmetry": "A″ (∥ b)", "relative_intensity": 2, "raman_active": true, "kinetic_energy": "N 47%, C 39%", "motion": "bends CO₂N₅ groups"}, {"frequency_cm-1": 249, "symmetry": "A′ (⊥ b)", "relative_intensity": 2, "raman_active": true, "kinetic_energy": "N 46%, C 38%, O 16%", "motion": "bends CO₂N₅ groups"}, {"frequency_cm-1": 270, "symmetry": "A″ (∥ b)", "relative_intensity": 0, "raman_active": true, "kinetic_energy": "O 50%, N 39%", "motion": "bends CO₂N₅ groups"}, {"frequency_cm-1": 273, "symmetry": "A′ (⊥ b)", "relative_intensity": 0, "raman_active": true, "kinetic_energy": "O 49%, N 39%", "motion": "bends CO₂N₅ groups"}, {"frequency_cm-1": 468, "symmetry": "A′ (⊥ b)", "relative_intensity": 0, "raman_active": true, "kinetic_energy": "O 53%, N 46%", "motion": "bends CO₂N₅ groups"}, {"frequency_cm-1": 469, "symmetry": "A″ (∥ b)", "relative_intensity": 0, "raman_active": true, "kinetic_energy": "O 53%, N 45%", "motion": "bends CO₂N₅ groups"}, {"frequency_cm-1": 554, "symmetry": "A′ (⊥ b)", "relative_intensity": 0, "raman_active": true, "kinetic_energy": "O 47%, N 46%", "motion": "bends CO₂N₅ groups"}, {"frequency_cm-1": 554, "symmetry": "A″ (∥ b)", "relative_intensity": 0, "raman_active": true, "kinetic_energy": "O 47%, N 46%", "motion": "bends CO₂N₅ groups"}, {"frequency_cm-1": 682, "symmetry": "A′ (⊥ b)", "relative_intensity": 6, "raman_active": true, "kinetic_energy": "N 79%", "motion": "bends CO₂N₅ groups"}, {"frequency_cm-1": 686, "symmetry": "A″ (∥ b)", "relative_intensity": 4, "raman_active": true, "kinetic_energy": "N 79%, C 15%", "motion": "bends CO₂N₅ groups"}, {"frequency_cm-1": 750, "symmetry": "A″ (∥ b)", "relative_intensity": 0, "raman_active": true, "kinetic_energy": "N 100%", "motion": "bends CO₂N₅ groups"}, {"frequency_cm-1": 750, "symmetry": "A′ (⊥ b)", "relative_intensity": 0, "raman_active": true, "kinetic_energy": "N 100%", "motion": "bends CO₂N₅ groups"}, {"frequency_cm-1": 786, "symmetry": "A′ (⊥ b)", "relative_intensity": 0, "raman_active": true, "kinetic_energy": "N 55%, C 36%", "motion": "bends CO₂N₅ groups"}, {"frequency_cm-1": 787, "symmetry": "A″ (∥ b)", "relative_intensity": 0, "raman_active": true, "kinetic_energy": "N 56%, C 36%", "motion": "bends CO₂N₅ groups"}, {"frequency_cm-1": 854, "symmetry": "A′ (⊥ b)", "relative_intensity": 11, "raman_active": true, "kinetic_energy": "O 65%, N 32%", "motion": "bends CO₂N₅ groups"}, {"frequency_cm-1": 858, "symmetry": "A″ (∥ b)", "relative_intensity": 10, "raman_active": true, "kinetic_energy": "O 66%, N 30%", "motion": "bends CO₂N₅ groups"}, {"frequency_cm-1": 1006, "symmetry": "A′ (⊥ b)", "relative_intensity": 12, "raman_active": true, "kinetic_energy": "N 97%", "motion": "stretches N–N antisymmetrically"}, {"frequency_cm-1": 1008, "symmetry": "A″ (∥ b)", "relative_intensity": 10, "raman_active": true, "kinetic_energy": "N 98%", "motion": "stretches N–N antisymmetrically"}, {"frequency_cm-1": 1055, "symmetry": "A′ (⊥ b)", "relative_intensity": 2, "raman_active": true, "kinetic_energy": "N 94%", "motion": "bends CO₂N₅ groups"}, {"frequency_cm-1": 1055, "symmetry": "A″ (∥ b)", "relative_intensity": 0, "raman_active": true, "kinetic_energy": "N 94%", "motion": "bends CO₂N₅ groups"}, {"frequency_cm-1": 1069, "symmetry": "A′ (⊥ b)", "relative_intensity": 1, "raman_active": true, "kinetic_energy": "N 86%", "motion": "stretches C–N symmetrically"}, {"frequency_cm-1": 1069, "symmetry": "A″ (∥ b)", "relative_intensity": 0, "raman_active": true, "kinetic_energy": "N 87%", "motion": "stretches C–N symmetrically"}, {"frequency_cm-1": 1202, "symmetry": "A′ (⊥ b)", "relative_intensity": 12, "raman_active": true, "kinetic_energy": "N 95%", "motion": "stretches N–N symmetrically"}, {"frequency_cm-1": 1205, "symmetry": "A″ (∥ b)", "relative_intensity": 5, "raman_active": true, "kinetic_energy": "N 97%", "motion": "stretches N–N"}, {"frequency_cm-1": 1206, "symmetry": "A″ (∥ b)", "relative_intensity": 7, "raman_active": true, "kinetic_energy": "N 98%", "motion": "stretches N–N"}, {"frequency_cm-1": 1206, "symmetry": "A′ (⊥ b)", "relative_intensity": 4, "raman_active": true, "kinetic_energy": "N 99%", "motion": "stretches N–N"}, {"frequency_cm-1": 1346, "symmetry": "A′ (⊥ b)", "relative_intensity": 25, "raman_active": true, "kinetic_energy": "N 38%, O 34%, C 27%"}, {"frequency_cm-1": 1350, "symmetry": "A″ (∥ b)", "relative_intensity": 13, "raman_active": true, "kinetic_energy": "N 36%, O 32%, C 32%"}, {"frequency_cm-1": 1418, "symmetry": "A′ (⊥ b)", "relative_intensity": 55, "raman_active": true, "kinetic_energy": "C 48%, N 44%", "motion": "stretches C–N antisymmetrically"}, {"frequency_cm-1": 1423, "symmetry": "A″ (∥ b)", "relative_intensity": 44, "raman_active": true, "kinetic_energy": "N 46%, C 44%", "motion": "stretches C–N antisymmetrically"}, {"frequency_cm-1": 1448, "symmetry": "A′ (⊥ b)", "relative_intensity": 42, "raman_active": true, "kinetic_energy": "C 59%, N 35%", "motion": "stretches C–N antisymmetrically"}, {"frequency_cm-1": 1449, "symmetry": "A″ (∥ b)", "relative_intensity": 16, "raman_active": true, "kinetic_energy": "C 58%, N 36%", "motion": "stretches C–N antisymmetrically"}, {"frequency_cm-1": 1546, "symmetry": "A″ (∥ b)", "relative_intensity": 22, "raman_active": true, "kinetic_energy": "N 66%, O 28%", "motion": "stretches N–O antisymmetrically"}, {"frequency_cm-1": 1551, "symmetry": "A′ (⊥ b)", "relative_intensity": 100, "raman_active": true, "kinetic_energy": "N 67%, O 28%", "motion": "stretches N–O antisymmetrically"}]}, "structure": {"cell": {"a": 12.038, "b": 5.159, "c": 8.805, "beta": 93.95}, "sites": [["Rb", "4a", 0, 0.0562, 0], ["C", "4a", 0.2489, 0.263, 0.7807], ["O", "4a", 0.2253, 0.0967, 0.4252], ["O", "4a", 0.3926, 0.0491, 0.9061], ["N", "4a", 0.1396, 0.4981, 0.1514], ["N", "4a", 0.1413, 0.2935, 0.7396], ["N", "4a", 0.2429, 0.4096, 0.1416], ["N", "4a", 0.2911, 0.0585, 0.8769], ["N", "4a", 0.314, 0.4417, 0.7235]], "relaxed_in": "r²SCAN", "starting_structure": "a measured one from the Crystallography Open Database"}, "ground_state": {"method": "r²SCAN", "program": "dft", "energy_above_hull_meV_per_atom": 626, "magnetic_order": "none"}, "notes_on_the_results": {"notes": ["The Born charges, as means over directions and each element's atoms, are 1.29 for Rb, −0.04 for C, −0.93 for O and 0.12 for N. A line's dipole needn't follow from the mean Born charges, since their principal values run from −0.76 to 0.36 for C, from −1.72 to −0.37 for O and from −0.73 to 2.64 for N."]}, "run_times": {"this_property": ["r²SCAN DFPT Γ-point phonons, permittivity and Born charges with their ground state (18 atoms, 30 k-points, further k-points of its own for the field's response): 22 s on 16 vCPUs (AMD EPYC)."]}}